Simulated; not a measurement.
{"material": "amorphous Hf₀.₉Pr₀.₁O₁.₉₅ on GaN", "family": "amorphous insulators on GaN and silicon carbide", "design": {"channel": "GaN", "host": "Hf", "guest": "Pr", "share": 0.1, "nitrogen": 0}, "what": "one periodic stack of amorphous Hf₀.₉Pr₀.₁O₁.₉₅ and GaN(0001), with two interfaces", "formula": "Ga120Hf32Pr4H18N120O79", "method": "Quenched from the melt with the learned potential PET-MAD, and partly relaxed in r²SCAN (our DFT code) with the channel's inner planes held. The barriers use this stack's line-up, HSE06 edges for the channel, and dielectric-dependent PBE0 edges for the vibrating glass. The channel is two mirrored halves, whose backs are capped with hydrogen and face each other across a gap.", "check_against_measurements": {"summary": "Barriers for holes were compared with 18 photoemission values from three groups, mostly of simple oxides on GaN. A change of insulator within one group's values was 0.63 eV off, against 1.03 eV for predicting no change, but among the metal oxides alone it was hardly better than predicting no change. Barriers for electrons failed the same check (1.6 eV off, no better than no change), and oxynitrides, the interface's own dipole and the other properties are unchecked.", "properties": {"barrier for holes": {"bar": "missed, with an error in a change of 0.63 eV, where 0.5 was allowed and predicting no change gives 1.03", "least_change_taken_as_resolved": "0.65 eV"}}, "failed": {"barrier for electrons": "an error in a change of 1.63 eV, against a bar of 0.50 and 1.60 for predicting no change"}}, "known_limit": "Against 12 measured cases on GaN and SiC, ten of this method's conduction edges were within about 0.8 eV, as often high as low. MgO's was about 3 eV too low, and that of an oxide of Al and Ti 1.5 eV too high. So a change in the barrier for electrons between insulators was no better than predicting none. Where our DFT code holds a lanthanide's 4f shell in the core, it uses pslibrary's PAW files with an added f projector. That projector was set by agreement with VASP, so a repeat in VASP isn't wholly independent.", "caveats": ["The learned potential treated Pr as La. DFT has Pr with its 4f shell in the core, so the edges leave out any 4f levels.", "By our own rule, a cell is partly crystallised if its cations' strongest Bragg peak is over half a perfect crystal's. Glassy ones have 0.15 to 0.4 of it, and some lie between.", "The hybrid's gaps of these glasses can miss those of real films by about 2 eV either way. Silica's is 9.9 eV against a measured 8.9 (Afanas'ev and Stesmans, 2000), and MgO's barriers on GaN are 2.3 eV for holes and 0.1 for electrons, against a measured 1.2 and 2.8 (Supardan and colleagues, 2019)."], "against_photoemission": "This very pair wasn't compared. In the check's HfO₂ on GaN, the barrier for holes is 0.31 eV above the median of 2 series of measurements (whose values span 1.3 eV). This design may miss by another amount.", "quench_ps": 13.8, "partly_crystallised": false, "strongest_bragg_peak_of_the_cations": 0.246, "barriers_ev": {"electrons": 2.182, "holes": 0.652}, "r2scan_gap_at_one_k_point_ev": 2.309, "largest_force_left_ev_angstrom": 0.078, "structure_from_learned_potential": {"lattice_angstrom": [[9.567, 5.524, 0.0], [-9.567, 5.524, 0.0], [0.0, 0.0, 46.51]], "sites_fractional": [["Ga", 0.9965, 0.4995, 0.6034], ["Ga", 0.1686, 0.8402, 0.6051], ["Ga", 0.0039, 0.0044, 0.603], ["Ga", 0.1674, 0.3366, 0.6036], ["Ga", 0.3312, 0.6676, 0.6036], ["Ga", 0.3353, 0.1722, 0.6029], ["Ga", 0.4973, 0.5022, 0.6025], ["Ga", 0.666, 0.8342, 0.6037], ["Ga", 0.499, 0.0, 0.6039], ["Ga", 0.6622, 0.3331, 0.6024], ["Ga", 0.8313, 0.6678, 0.5956], ["Ga", 0.8324, 0.1696, 0.6022], ["N", 0.1628, 0.67, 0.5905], ["N", 0.3332, 0.0032, 0.5895], ["N", 0.1666, 0.1699, 0.5892], ["N", 0.3316, 0.5033, 0.5888], ["N", 0.4994, 0.8321, 0.5897], ["N", 0.4998, 0.3375, 0.5889], ["N", 0.6664, 0.6696, 0.5884], ["N", 0.8357, 0.0029, 0.5899], ["N", 0.6644, 0.1659, 0.5892], ["N", 0.832, 0.5009, 0.5889], ["N", 0.0007, 0.8356, 0.59], ["N", 0.9988, 0.335, 0.5891], ["Ga", 0.1664, 0.6674, 0.5481], ["Ga", 0.3337, 0.0005, 0.5477], ["Ga", 0.1671, 0.1679, 0.5475], ["Ga", 0.3326, 0.5004, 0.5474], ["Ga", 0.4996, 0.833, 0.5478], ["Ga", 0.4997, 0.3337, 0.5473], ["Ga", 0.6647, 0.667, 0.5463], ["Ga", 0.8337, 0.0005, 0.5477], ["Ga", 0.666, 0.1657, 0.5474], ["Ga", 0.8335, 0.4984, 0.5465], ["Ga", 0.0026, 0.8355, 0.5468], ["Ga", 0.0003, 0.3333, 0.5474], ["N", 0.0, 0.5, 0.5337], ["N", 0.1667, 0.8333, 0.5337], ["N", 0.0, 0.0, 0.5337], ["N", 0.1667, 0.3333, 0.5337], ["N", 0.3333, 0.6667, 0.5337], ["N", 0.3333, 0.1667, 0.5337], ["N", 0.5, 0.5, 0.5337], ["N", 0.6667, 0.8333, 0.5337], ["N", 0.5, 0.0, 0.5337], ["N", 0.6667, 0.3333, 0.5337], ["N", 0.8333, 0.6667, 0.5337], ["N", 0.8333, 0.1667, 0.5337], ["Ga", 0.0, 0.5, 0.4916], ["Ga", 0.1667, 0.8333, 0.4916], ["Ga", 0.0, 0.0, 0.4916], ["Ga", 0.1667, 0.3333, 0.4916], ["Ga", 0.3333, 0.6667, 0.4916], ["Ga", 0.3333, 0.1667, 0.4916], ["Ga", 0.5, 0.5, 0.4916], ["Ga", 0.6667, 0.8333, 0.4916], ["Ga", 0.5, 0.0, 0.4916], ["Ga", 0.6667, 0.3333, 0.4916], ["Ga", 0.8333, 0.6667, 0.4916], ["Ga", 0.8333, 0.1667, 0.4916], ["N", 0.1667, 0.6667, 0.4778], ["N", 0.3333, 1.0, 0.4778], ["N", 0.1667, 0.1667, 0.4778], ["N", 0.3333, 0.5, 0.4778], ["N", 0.5, 0.8333, 0.4778], ["N", 0.5, 0.3333, 0.4778], ["N", 0.6667, 0.6667, 0.4778], ["N", 0.8333, 1.0, 0.4778], ["N", 0.6667, 0.1667, 0.4778], ["N", 0.8333, 0.5, 0.4778], ["N", 0.0, 0.8333, 0.4778], ["N", 1.0, 0.3333, 0.4778], ["Ga", 0.1667, 0.6667, 0.4357], ["Ga", 0.3333, 1.0, 0.4357], ["Ga", 0.1667, 0.1667, 0.4357], ["Ga", 0.3333, 0.5, 0.4357], ["Ga", 0.5, 0.8333, 0.4357], ["Ga", 0.5, 0.3333, 0.4357], ["Ga", 0.6667, 0.6667, 0.4357], ["Ga", 0.8333, 1.0, 0.4357], ["Ga", 0.6667, 0.1667, 0.4357], ["Ga", 0.8333, 0.5, 0.4357], ["Ga", 0.0, 0.8333, 0.4357], ["Ga", 1.0, 0.3333, 0.4357], ["N", 0.0, 0.5, 0.422], ["N", 0.1667, 0.8333, 0.422], ["N", 0.0, 0.0, 0.422], ["N", 0.1667, 0.3333, 0.422], ["N", 0.3333, 0.6667, 0.422], ["N", 0.3333, 0.1667, 0.422], ["N", 0.5, 0.5, 0.422], ["N", 0.6667, 0.8333, 0.422], ["N", 0.5, 0.0, 0.422], ["N", 0.6667, 0.3333, 0.422], ["N", 0.8333, 0.6667, 0.422], ["N", 0.8333, 0.1667, 0.422], ["Ga", 0.0, 0.5, 0.3799], ["Ga", 0.1667, 0.8333, 0.3799], ["Ga", 0.0, 0.0, 0.3799], ["Ga", 0.1667, 0.3333, 0.3799], ["Ga", 0.3333, 0.6667, 0.3799], ["Ga", 0.3333, 0.1667, 0.3799], ["Ga", 0.5, 0.5, 0.3799], ["Ga", 0.6667, 0.8333, 0.3799], ["Ga", 0.5, 0.0, 0.3799], ["Ga", 0.6667, 0.3333, 0.3799], ["Ga", 0.8333, 0.6667, 0.3799], ["Ga", 0.8333, 0.1667, 0.3799], ["N", 0.1667, 0.6667, 0.3661], ["N", 0.3333, 1.0, 0.3661], ["N", 0.1667, 0.1667, 0.3661], ["N", 0.3333, 0.5, 0.3661], ["N", 0.5, 0.8333, 0.3661], ["N", 0.5, 0.3333, 0.3661], ["N", 0.6667, 0.6667, 0.3661], ["N", 0.8333, 1.0, 0.3661], ["N", 0.6667, 0.1667, 0.3661], ["N", 0.8333, 0.5, 0.3661], ["N", 0.0, 0.8333, 0.3661], ["N", 1.0, 0.3333, 0.3661], ["H", 0.3333, 1.0, 0.3442], ["H", 0.1667, 0.1667, 0.3442], ["H", 0.3333, 0.5, 0.3442], ["H", 0.5, 0.8333, 0.3442], ["H", 0.6667, 0.6667, 0.3442], ["H", 0.6667, 0.1667, 0.3442], ["H", 0.8333, 0.5, 0.3442], ["H", 0.0, 0.8333, 0.3442], ["H", 1.0, 0.3333, 0.3442], ["Ga", 0.9959, 0.5015, 0.9978], ["Ga", 0.168, 0.8323, 0.0011], ["Ga", 0.0001, 0.0025, 0.0013], ["Ga", 0.1703, 0.3357, 0.0052], ["Ga", 0.3335, 0.664, 0.9989], ["Ga", 0.3319, 0.1654, 0.001], ["Ga", 0.5053, 0.5044, 0.0026], ["Ga", 0.6685, 0.8341, 1.0], ["Ga", 0.4976, 0.9985, 0.9986], ["Ga", 0.663, 0.3334, 0.001], ["Ga", 0.8335, 0.6654, 0.0], ["Ga", 0.8361, 0.1701, 0.0012], ["N", 0.1666, 0.6644, 0.0128], ["N", 0.334, 0.9988, 0.0143], ["N", 0.1662, 0.1649, 0.0154], ["N", 0.3375, 0.5046, 0.0151], ["N", 0.4991, 0.8322, 0.0126], ["N", 0.4953, 0.3332, 0.0149], ["N", 0.6717, 0.6709, 0.0149], ["N", 0.8341, 0.0018, 0.0141], ["N", 0.6655, 0.1646, 0.013], ["N", 0.831, 0.4989, 0.0141], ["N", 0.0009, 0.8345, 0.0131], ["N", 0.0012, 0.3387, 0.014], ["Ga", 0.1666, 0.6656, 0.0553], ["Ga", 0.3339, 0.9998, 0.056], ["Ga", 0.1669, 0.1656, 0.0569], ["Ga", 0.3349, 0.5021, 0.0567], ["Ga", 0.4998, 0.8332, 0.0552], ["Ga", 0.4993, 0.3332, 0.0564], ["Ga", 0.668, 0.6677, 0.0563], ["Ga", 0.8333, 1.0, 0.0561], ["Ga", 0.666, 0.1659, 0.0555], ["Ga", 0.8333, 0.4999, 0.0557], ["Ga", 1.0, 0.8332, 0.0557], ["Ga", 0.9993, 0.3347, 0.0561], ["N", 0.0, 0.5, 0.0696], ["N", 0.1667, 0.8333, 0.0696], ["N", 0.0, 0.0, 0.0696], ["N", 0.1667, 0.3333, 0.0696], ["N", 0.3333, 0.6667, 0.0696], ["N", 0.3333, 0.1667, 0.0696], ["N", 0.5, 0.5, 0.0696], ["N", 0.6667, 0.8333, 0.0696], ["N", 0.5, 0.0, 0.0696], ["N", 0.6667, 0.3333, 0.0696], ["N", 0.8333, 0.6667, 0.0696], ["N", 0.8333, 0.1667, 0.0696], ["Ga", 0.0, 0.5, 0.1117], ["Ga", 0.1667, 0.8333, 0.1117], ["Ga", 0.0, 0.0, 0.1117], ["Ga", 0.1667, 0.3333, 0.1117], ["Ga", 0.3333, 0.6667, 0.1117], ["Ga", 0.3333, 0.1667, 0.1117], ["Ga", 0.5, 0.5, 0.1117], ["Ga", 0.6667, 0.8333, 0.1117], ["Ga", 0.5, 0.0, 0.1117], ["Ga", 0.6667, 0.3333, 0.1117], ["Ga", 0.8333, 0.6667, 0.1117], ["Ga", 0.8333, 0.1667, 0.1117], ["N", 0.1667, 0.6667, 0.1254], ["N", 0.3333, 1.0, 0.1254], ["N", 0.1667, 0.1667, 0.1254], ["N", 0.3333, 0.5, 0.1254], ["N", 0.5, 0.8333, 0.1254], ["N", 0.5, 0.3333, 0.1254], ["N", 0.6667, 0.6667, 0.1254], ["N", 0.8333, 1.0, 0.1254], ["N", 0.6667, 0.1667, 0.1254], ["N", 0.8333, 0.5, 0.1254], ["N", 0.0, 0.8333, 0.1254], ["N", 1.0, 0.3333, 0.1254], ["Ga", 0.1667, 0.6667, 0.1675], ["Ga", 0.3333, 1.0, 0.1675], ["Ga", 0.1667, 0.1667, 0.1675], ["Ga", 0.3333, 0.5, 0.1675], ["Ga", 0.5, 0.8333, 0.1675], ["Ga", 0.5, 0.3333, 0.1675], ["Ga", 0.6667, 0.6667, 0.1675], ["Ga", 0.8333, 1.0, 0.1675], ["Ga", 0.6667, 0.1667, 0.1675], ["Ga", 0.8333, 0.5, 0.1675], ["Ga", 0.0, 0.8333, 0.1675], ["Ga", 1.0, 0.3333, 0.1675], ["N", 0.0, 0.5, 0.1813], ["N", 0.1667, 0.8333, 0.1813], ["N", 0.0, 0.0, 0.1813], ["N", 0.1667, 0.3333, 0.1813], ["N", 0.3333, 0.6667, 0.1813], ["N", 0.3333, 0.1667, 0.1813], ["N", 0.5, 0.5, 0.1813], ["N", 0.6667, 0.8333, 0.1813], ["N", 0.5, 0.0, 0.1813], ["N", 0.6667, 0.3333, 0.1813], ["N", 0.8333, 0.6667, 0.1813], ["N", 0.8333, 0.1667, 0.1813], ["Ga", 0.0, 0.5, 0.2234], ["Ga", 0.1667, 0.8333, 0.2234], ["Ga", 0.0, 0.0, 0.2234], ["Ga", 0.1667, 0.3333, 0.2234], ["Ga", 0.3333, 0.6667, 0.2234], ["Ga", 0.3333, 0.1667, 0.2234], ["Ga", 0.5, 0.5, 0.2234], ["Ga", 0.6667, 0.8333, 0.2234], ["Ga", 0.5, 0.0, 0.2234], ["Ga", 0.6667, 0.3333, 0.2234], ["Ga", 0.8333, 0.6667, 0.2234], ["Ga", 0.8333, 0.1667, 0.2234], ["N", 0.1667, 0.6667, 0.2371], ["N", 0.3333, 1.0, 0.2371], ["N", 0.1667, 0.1667, 0.2371], ["N", 0.3333, 0.5, 0.2371], ["N", 0.5, 0.8333, 0.2371], ["N", 0.5, 0.3333, 0.2371], ["N", 0.6667, 0.6667, 0.2371], ["N", 0.8333, 1.0, 0.2371], ["N", 0.6667, 0.1667, 0.2371], ["N", 0.8333, 0.5, 0.2371], ["N", 0.0, 0.8333, 0.2371], ["N", 1.0, 0.3333, 0.2371], ["H", 0.3333, 1.0, 0.2591], ["H", 0.1667, 0.1667, 0.2591], ["H", 0.3333, 0.5, 0.2591], ["H", 0.5, 0.8333, 0.2591], ["H", 0.6667, 0.6667, 0.2591], ["H", 0.6667, 0.1667, 0.2591], ["H", 0.8333, 0.5, 0.2591], ["H", 0.0, 0.8333, 0.2591], ["H", 1.0, 0.3333, 0.2591], ["O", 0.9128, 0.4718, 0.8952], ["O", 0.7063, 0.1668, 0.8555], ["O", 0.9867, 0.2007, 0.7511], ["Hf", 0.7987, 0.1618, 0.7611], ["Hf", 0.1485, 0.9744, 0.9374], ["Hf", 0.3192, 0.8055, 0.9348], ["O", 0.6117, 0.674, 0.7002], ["O", 0.167, 0.0892, 0.795], ["Hf", 0.4668, 0.5166, 0.6798], ["O", 0.9763, 0.4714, 0.6431], ["O", 0.7196, 0.6868, 0.8043], ["O", 0.7244, 0.8318, 0.903], ["Hf", 0.642, 0.3379, 0.7795], ["Hf", 0.83, 0.6701, 0.7659], ["O", 0.3245, 0.8653, 0.7484], ["O", 0.8819, 0.8053, 0.8531], ["O", 0.6767, 0.3315, 0.6408], ["Hf", 0.6332, 0.031, 0.8224], ["O", 0.4447, 0.903, 0.8091], ["O", 0.3142, 0.1308, 0.9617], ["O", 0.1436, 0.6895, 0.9105], ["O", 0.3229, 0.0118, 0.9134], ["O", 0.5173, 0.5445, 0.9633], ["O", 0.7931, 0.8212, 0.7526], ["Hf", 0.1091, 0.2617, 0.8734], ["O", 0.9934, 0.3568, 0.6946], ["O", 0.921, 0.1197, 0.9041], ["Hf", 0.9326, 0.6063, 0.9276], ["Hf", 0.1461, 0.4927, 0.6653], ["Hf", 0.6276, 0.3548, 0.7142], ["O", 0.286, 0.4919, 0.6971], ["O", 0.7753, 0.0293, 0.7953], ["O", 0.2904, 0.3245, 0.746], ["O", 0.828, 0.6685, 0.9602], ["O", 0.1945, 0.3367, 0.966], ["O", 0.8669, 0.1803, 0.9615], ["Hf", 0.4911, 0.2115, 0.934], ["Hf", 0.4741, 0.0235, 0.7224], ["Hf", 0.1998, 0.0603, 0.6684], ["O", 0.4766, 0.708, 0.7514], ["O", 0.3082, 0.3, 0.8659], ["O", 0.0255, 0.0339, 0.9602], ["Hf", 0.3437, 0.4681, 0.9377], ["O", 0.639, 0.0088, 0.741], ["Hf", 0.6811, 0.6829, 0.9363], ["O", 0.1663, 0.6576, 0.6953], ["O", 0.9746, 0.6661, 0.7418], ["O", 0.3153, 0.6667, 0.8625], ["O", 0.4701, 0.8451, 0.9074], ["O", 0.508, 0.5407, 0.6399], ["O", 0.3267, 0.1876, 0.6417], ["O", 0.1679, 0.8287, 0.9603], ["Pr", 0.4979, 0.6677, 0.8032], ["O", 0.4508, 0.8411, 0.7008], ["O", 0.9995, 0.0798, 0.8531], ["O", 0.4818, 0.359, 0.693], ["Hf", 0.797, 0.3091, 0.6665], ["O", 0.5175, 0.1991, 0.7451], ["O", 0.698, 0.8501, 0.6422], ["O", 0.6643, 0.2095, 0.9164], ["O", 0.4131, 0.34, 0.9215], ["O", 0.6299, 0.8733, 0.8456], ["Pr", 0.6833, 0.0156, 0.9271], ["O", 0.1772, 0.8721, 0.6451], ["Hf", 0.3267, 0.8437, 0.6663], ["Pr", 0.2406, 0.9093, 0.7988], ["Hf", 0.843, 0.631, 0.8309], ["Hf", 0.3004, 0.2898, 0.7865], ["O", 0.7078, 0.5414, 0.9112], ["O", 0.3246, 0.649, 0.9573], ["O", 0.2649, 0.994, 0.8448], ["O", 0.0144, 0.0038, 0.6439], ["Hf", 0.659, 0.8306, 0.7262], ["Pr", 0.9322, 0.9596, 0.808], ["O", 0.3205, 0.9988, 0.6928], ["O", 0.6855, 0.8415, 0.9605], ["O", 0.4779, 0.9816, 0.9584], ["O", 0.8308, 0.165, 0.6434], ["Hf", 0.1108, 0.5818, 0.8705], ["O", 0.9722, 0.5176, 0.9594], ["O", 0.8015, 0.9818, 0.7008], ["O", 0.9867, 0.7836, 0.7969], ["O", 0.4753, 0.3031, 0.8], ["O", 0.8055, 0.5062, 0.7961], ["O", 0.316, 0.4548, 0.8043], ["O", 0.8163, 0.4648, 0.6945], ["O", 0.4913, 0.5967, 0.9087], ["Hf", 0.9197, 0.9281, 0.8856], ["O", 0.6876, 0.1971, 0.794], ["O", 0.2969, 0.6685, 0.6434], ["O", 0.1627, 0.3642, 0.913], ["O", 0.1322, 0.0821, 0.9015], ["O", 0.5113, 0.2514, 0.8835], ["Hf", 0.509, 0.7388, 0.875], ["O", 0.0274, 0.6478, 0.8431], ["Hf", 0.7268, 0.3173, 0.8792], ["Hf", 0.9781, 0.5092, 0.7239], ["Hf", 0.309, 0.6915, 0.7309], ["O", 0.1743, 0.3627, 0.6422], ["O", 0.617, 0.32, 0.9637], ["Hf", 0.0286, 0.2015, 0.9407], ["O", 0.0614, 0.3917, 0.8576], ["O", 0.132, 0.1581, 0.6948], ["O", 0.9748, 0.8175, 0.9152], ["O", 0.5294, 0.5891, 0.854], ["O", 0.1427, 0.5098, 0.7437], ["O", 0.8155, 0.3464, 0.7469], ["O", 0.7005, 0.4661, 0.8563], ["Hf", 0.305, 0.1157, 0.8757], ["Hf", 0.8462, 0.0066, 0.661], ["O", 0.6352, 0.1876, 0.6957], ["Hf", 0.5318, 0.455, 0.8814], ["Hf", 0.1367, 0.3013, 0.7216], ["O", 0.6645, 0.4873, 0.7485], ["O", 0.4783, 0.9706, 0.6422]]}, "structure_after_r2scan": {"lattice_angstrom": [[9.567, 5.524, 0.0], [-9.567, 5.524, 0.0], [0.0, 0.0, 46.51]], "sites_fractional": [["Ga", 0.9973, 0.4962, 0.6038], ["Ga", 0.1691, 0.8365, 0.6052], ["Ga", 0.0048, 0.0012, 0.6028], ["Ga", 0.1676, 0.3331, 0.6032], ["Ga", 0.3319, 0.6643, 0.6037], ["Ga", 0.3355, 0.1689, 0.6031], ["Ga", 0.498, 0.4995, 0.6027], ["Ga", 0.6677, 0.832, 0.6038], ["Ga", 0.4985, 0.996, 0.6043], ["Ga", 0.6628, 0.3297, 0.6028], ["Ga", 0.8319, 0.6655, 0.5964], ["Ga", 0.8328, 0.1659, 0.6025], ["N", 0.1635, 0.667, 0.5905], ["N", 0.3335, 0.0002, 0.5896], ["N", 0.1676, 0.1669, 0.589], ["N", 0.3323, 0.5005, 0.5888], ["N", 0.5003, 0.8291, 0.5898], ["N", 0.5005, 0.3345, 0.5891], ["N", 0.6668, 0.6667, 0.5885], ["N", 0.8369, 0.0006, 0.5895], ["N", 0.6646, 0.1623, 0.5894], ["N", 0.8327, 0.4986, 0.5893], ["N", 0.0015, 0.8326, 0.5898], ["N", 0.9987, 0.332, 0.5891], ["Ga", 0.1664, 0.667, 0.5483], ["Ga", 0.3338, 0.0003, 0.548], ["Ga", 0.1673, 0.1675, 0.5475], ["Ga", 0.3328, 0.5003, 0.5475], ["Ga", 0.4998, 0.8327, 0.548], ["Ga", 0.4997, 0.3333, 0.5475], ["Ga", 0.665, 0.6669, 0.5467], ["Ga", 0.8339, 0.0004, 0.5477], ["Ga", 0.6659, 0.1651, 0.5477], ["Ga", 0.8335, 0.4982, 0.5469], ["Ga", 0.0024, 0.835, 0.547], ["Ga", 0.0001, 0.3329, 0.5476], ["N", 0.0, 0.5, 0.5337], ["N", 0.1667, 0.8333, 0.5337], ["N", 0.0, 0.0, 0.5337], ["N", 0.1667, 0.3333, 0.5337], ["N", 0.3333, 0.6667, 0.5337], ["N", 0.3333, 0.1667, 0.5337], ["N", 0.5, 0.5, 0.5337], ["N", 0.6667, 0.8333, 0.5337], ["N", 0.5, 0.0, 0.5337], ["N", 0.6667, 0.3333, 0.5337], ["N", 0.8333, 0.6667, 0.5337], ["N", 0.8333, 0.1667, 0.5337], ["Ga", 0.0, 0.5, 0.4916], ["Ga", 0.1667, 0.8333, 0.4916], ["Ga", 0.0, 0.0, 0.4916], ["Ga", 0.1667, 0.3333, 0.4916], ["Ga", 0.3333, 0.6667, 0.4916], ["Ga", 0.3333, 0.1667, 0.4916], ["Ga", 0.5, 0.5, 0.4916], ["Ga", 0.6667, 0.8333, 0.4916], ["Ga", 0.5, 0.0, 0.4916], ["Ga", 0.6667, 0.3333, 0.4916], ["Ga", 0.8333, 0.6667, 0.4916], ["Ga", 0.8333, 0.1667, 0.4916], ["N", 0.1667, 0.6667, 0.4778], ["N", 0.3333, 1.0, 0.4778], ["N", 0.1667, 0.1667, 0.4778], ["N", 0.3333, 0.5, 0.4778], ["N", 0.5, 0.8333, 0.4778], ["N", 0.5, 0.3333, 0.4778], ["N", 0.6667, 0.6667, 0.4778], ["N", 0.8333, 1.0, 0.4778], ["N", 0.6667, 0.1667, 0.4778], ["N", 0.8333, 0.5, 0.4778], ["N", 0.0, 0.8333, 0.4778], ["N", 1.0, 0.3333, 0.4778], ["Ga", 0.1667, 0.6667, 0.4357], ["Ga", 0.3333, 1.0, 0.4357], ["Ga", 0.1667, 0.1667, 0.4357], ["Ga", 0.3333, 0.5, 0.4357], ["Ga", 0.5, 0.8333, 0.4357], ["Ga", 0.5, 0.3333, 0.4357], ["Ga", 0.6667, 0.6667, 0.4357], ["Ga", 0.8333, 1.0, 0.4357], ["Ga", 0.6667, 0.1667, 0.4357], ["Ga", 0.8333, 0.5, 0.4357], ["Ga", 0.0, 0.8333, 0.4357], ["Ga", 1.0, 0.3333, 0.4357], ["N", 0.0, 0.5, 0.422], ["N", 0.1667, 0.8333, 0.422], ["N", 0.0, 0.0, 0.422], ["N", 0.1667, 0.3333, 0.422], ["N", 0.3333, 0.6667, 0.422], ["N", 0.3333, 0.1667, 0.422], ["N", 0.5, 0.5, 0.422], ["N", 0.6667, 0.8333, 0.422], ["N", 0.5, 0.0, 0.422], ["N", 0.6667, 0.3333, 0.422], ["N", 0.8333, 0.6667, 0.422], ["N", 0.8333, 0.1667, 0.422], ["Ga", 0.0, 0.5, 0.3799], ["Ga", 0.1667, 0.8333, 0.3799], ["Ga", 0.0, 0.0, 0.3799], ["Ga", 0.1667, 0.3333, 0.3799], ["Ga", 0.3333, 0.6667, 0.3799], ["Ga", 0.3333, 0.1667, 0.3799], ["Ga", 0.5, 0.5, 0.3799], ["Ga", 0.6667, 0.8333, 0.3799], ["Ga", 0.5, 0.0, 0.3799], ["Ga", 0.6667, 0.3333, 0.3799], ["Ga", 0.8333, 0.6667, 0.3799], ["Ga", 0.8333, 0.1667, 0.3799], ["N", 0.1667, 0.6667, 0.3661], ["N", 0.3333, 1.0, 0.3661], ["N", 0.1667, 0.1667, 0.3661], ["N", 0.3333, 0.5, 0.3661], ["N", 0.5, 0.8333, 0.3661], ["N", 0.5, 0.3333, 0.3661], ["N", 0.6667, 0.6667, 0.3661], ["N", 0.8333, 1.0, 0.3661], ["N", 0.6667, 0.1667, 0.3661], ["N", 0.8333, 0.5, 0.3661], ["N", 0.0, 0.8333, 0.3661], ["N", 1.0, 0.3333, 0.3661], ["H", 0.3333, 1.0, 0.3442], ["H", 0.1667, 0.1667, 0.3442], ["H", 0.3333, 0.5, 0.3442], ["H", 0.5, 0.8333, 0.3442], ["H", 0.6667, 0.6667, 0.3442], ["H", 0.6667, 0.1667, 0.3442], ["H", 0.8333, 0.5, 0.3442], ["H", 0.0, 0.8333, 0.3442], ["H", 1.0, 0.3333, 0.3442], ["Ga", 0.9961, 0.5011, 0.9978], ["Ga", 0.168, 0.8321, 0.0007], ["Ga", 0.0005, 0.0031, 0.0009], ["Ga", 0.1706, 0.3358, 0.0051], ["Ga", 0.3331, 0.6639, 0.9981], ["Ga", 0.3314, 0.1645, 0.0007], ["Ga", 0.5048, 0.5039, 0.0023], ["Ga", 0.6684, 0.8337, 0.9998], ["Ga", 0.4979, 0.9991, 0.9981], ["Ga", 0.6631, 0.3336, 0.0006], ["Ga", 0.8333, 0.6648, 0.0001], ["Ga", 0.8349, 0.1699, 0.0011], ["N", 0.1667, 0.6644, 0.0129], ["N", 0.3342, 0.9985, 0.0141], ["N", 0.1665, 0.165, 0.0154], ["N", 0.3376, 0.5051, 0.0149], ["N", 0.4993, 0.8326, 0.0123], ["N", 0.4952, 0.3328, 0.0147], ["N", 0.6713, 0.6704, 0.0148], ["N", 0.8343, 0.0017, 0.0139], ["N", 0.665, 0.1648, 0.0131], ["N", 0.8311, 0.4986, 0.0141], ["N", 0.0011, 0.835, 0.013], ["N", 0.0011, 0.3379, 0.014], ["Ga", 0.1667, 0.6657, 0.0551], ["Ga", 0.334, 0.9997, 0.0558], ["Ga", 0.167, 0.1656, 0.0567], ["Ga", 0.3349, 0.5022, 0.0565], ["Ga", 0.4996, 0.8332, 0.0549], ["Ga", 0.4991, 0.3331, 0.0562], ["Ga", 0.6679, 0.6677, 0.0562], ["Ga", 0.8333, 0.9999, 0.0559], ["Ga", 0.6657, 0.1659, 0.0554], ["Ga", 0.8332, 0.4998, 0.0557], ["Ga", 0.0001, 0.8334, 0.0555], ["Ga", 0.9993, 0.3347, 0.056], ["N", 0.0, 0.5, 0.0696], ["N", 0.1667, 0.8333, 0.0696], ["N", 0.0, 0.0, 0.0696], ["N", 0.1667, 0.3333, 0.0696], ["N", 0.3333, 0.6667, 0.0696], ["N", 0.3333, 0.1667, 0.0696], ["N", 0.5, 0.5, 0.0696], ["N", 0.6667, 0.8333, 0.0696], ["N", 0.5, 0.0, 0.0696], ["N", 0.6667, 0.3333, 0.0696], ["N", 0.8333, 0.6667, 0.0696], ["N", 0.8333, 0.1667, 0.0696], ["Ga", 0.0, 0.5, 0.1117], ["Ga", 0.1667, 0.8333, 0.1117], ["Ga", 0.0, 0.0, 0.1117], ["Ga", 0.1667, 0.3333, 0.1117], ["Ga", 0.3333, 0.6667, 0.1117], ["Ga", 0.3333, 0.1667, 0.1117], ["Ga", 0.5, 0.5, 0.1117], ["Ga", 0.6667, 0.8333, 0.1117], ["Ga", 0.5, 0.0, 0.1117], ["Ga", 0.6667, 0.3333, 0.1117], ["Ga", 0.8333, 0.6667, 0.1117], ["Ga", 0.8333, 0.1667, 0.1117], ["N", 0.1667, 0.6667, 0.1254], ["N", 0.3333, 1.0, 0.1254], ["N", 0.1667, 0.1667, 0.1254], ["N", 0.3333, 0.5, 0.1254], ["N", 0.5, 0.8333, 0.1254], ["N", 0.5, 0.3333, 0.1254], ["N", 0.6667, 0.6667, 0.1254], ["N", 0.8333, 1.0, 0.1254], ["N", 0.6667, 0.1667, 0.1254], ["N", 0.8333, 0.5, 0.1254], ["N", 0.0, 0.8333, 0.1254], ["N", 1.0, 0.3333, 0.1254], ["Ga", 0.1667, 0.6667, 0.1675], ["Ga", 0.3333, 1.0, 0.1675], ["Ga", 0.1667, 0.1667, 0.1675], ["Ga", 0.3333, 0.5, 0.1675], ["Ga", 0.5, 0.8333, 0.1675], ["Ga", 0.5, 0.3333, 0.1675], ["Ga", 0.6667, 0.6667, 0.1675], ["Ga", 0.8333, 1.0, 0.1675], ["Ga", 0.6667, 0.1667, 0.1675], ["Ga", 0.8333, 0.5, 0.1675], ["Ga", 0.0, 0.8333, 0.1675], ["Ga", 1.0, 0.3333, 0.1675], ["N", 0.0, 0.5, 0.1813], ["N", 0.1667, 0.8333, 0.1813], ["N", 0.0, 0.0, 0.1813], ["N", 0.1667, 0.3333, 0.1813], ["N", 0.3333, 0.6667, 0.1813], ["N", 0.3333, 0.1667, 0.1813], ["N", 0.5, 0.5, 0.1813], ["N", 0.6667, 0.8333, 0.1813], ["N", 0.5, 0.0, 0.1813], ["N", 0.6667, 0.3333, 0.1813], ["N", 0.8333, 0.6667, 0.1813], ["N", 0.8333, 0.1667, 0.1813], ["Ga", 0.0, 0.5, 0.2234], ["Ga", 0.1667, 0.8333, 0.2234], ["Ga", 0.0, 0.0, 0.2234], ["Ga", 0.1667, 0.3333, 0.2234], ["Ga", 0.3333, 0.6667, 0.2234], ["Ga", 0.3333, 0.1667, 0.2234], ["Ga", 0.5, 0.5, 0.2234], ["Ga", 0.6667, 0.8333, 0.2234], ["Ga", 0.5, 0.0, 0.2234], ["Ga", 0.6667, 0.3333, 0.2234], ["Ga", 0.8333, 0.6667, 0.2234], ["Ga", 0.8333, 0.1667, 0.2234], ["N", 0.1667, 0.6667, 0.2371], ["N", 0.3333, 1.0, 0.2371], ["N", 0.1667, 0.1667, 0.2371], ["N", 0.3333, 0.5, 0.2371], ["N", 0.5, 0.8333, 0.2371], ["N", 0.5, 0.3333, 0.2371], ["N", 0.6667, 0.6667, 0.2371], ["N", 0.8333, 1.0, 0.2371], ["N", 0.6667, 0.1667, 0.2371], ["N", 0.8333, 0.5, 0.2371], ["N", 0.0, 0.8333, 0.2371], ["N", 1.0, 0.3333, 0.2371], ["H", 0.3333, 1.0, 0.2591], ["H", 0.1667, 0.1667, 0.2591], ["H", 0.3333, 0.5, 0.2591], ["H", 0.5, 0.8333, 0.2591], ["H", 0.6667, 0.6667, 0.2591], ["H", 0.6667, 0.1667, 0.2591], ["H", 0.8333, 0.5, 0.2591], ["H", 0.0, 0.8333, 0.2591], ["H", 1.0, 0.3333, 0.2591], ["O", 0.9096, 0.4597, 0.8961], ["O", 0.6981, 0.1477, 0.8562], ["O", 0.9838, 0.1862, 0.7509], ["Hf", 0.7965, 0.1458, 0.7617], ["Hf", 0.1456, 0.971, 0.9371], ["Hf", 0.3177, 0.8033, 0.9338], ["O", 0.6106, 0.6586, 0.7004], ["O", 0.1617, 0.0742, 0.7949], ["Hf", 0.4663, 0.5009, 0.6802], ["O", 0.9774, 0.4628, 0.6431], ["O", 0.7246, 0.6787, 0.8045], ["O", 0.7209, 0.8246, 0.9025], ["Hf", 0.6418, 0.3231, 0.7801], ["Hf", 0.8314, 0.6552, 0.7663], ["O", 0.3232, 0.8522, 0.7485], ["O", 0.883, 0.7938, 0.8534], ["O", 0.6788, 0.3228, 0.6408], ["Hf", 0.6286, 0.0153, 0.8222], ["O", 0.4419, 0.8894, 0.8084], ["O", 0.3112, 0.1258, 0.9617], ["O", 0.141, 0.6823, 0.9106], ["O", 0.3191, 0.9999, 0.9137], ["O", 0.5167, 0.5385, 0.9631], ["O", 0.7957, 0.806, 0.7523], ["Hf", 0.1083, 0.2487, 0.8732], ["O", 0.9918, 0.3431, 0.6942], ["O", 0.9203, 0.1099, 0.9051], ["Hf", 0.9312, 0.5987, 0.9277], ["Hf", 0.1458, 0.4806, 0.6656], ["Hf", 0.6284, 0.3416, 0.715], ["O", 0.2857, 0.4771, 0.697], ["O", 0.7681, 0.008, 0.7949], ["O", 0.2879, 0.3045, 0.7459], ["O", 0.8262, 0.6618, 0.9605], ["O", 0.193, 0.3351, 0.966], ["O", 0.8588, 0.1745, 0.9615], ["Hf", 0.492, 0.1983, 0.9345], ["Hf", 0.475, 0.0103, 0.7225], ["Hf", 0.2011, 0.0498, 0.6687], ["O", 0.477, 0.6955, 0.7519], ["O", 0.3071, 0.2873, 0.8655], ["O", 0.0251, 0.035, 0.9598], ["Hf", 0.3444, 0.4568, 0.937], ["O", 0.6403, 0.9951, 0.7403], ["Hf", 0.6807, 0.6768, 0.9363], ["O", 0.1657, 0.6437, 0.6953], ["O", 0.9768, 0.652, 0.7422], ["O", 0.3105, 0.6496, 0.8639], ["O", 0.4695, 0.8399, 0.907], ["O", 0.508, 0.5299, 0.6403], ["O", 0.3272, 0.1771, 0.6419], ["O", 0.1658, 0.8255, 0.9602], ["Pr", 0.5024, 0.6605, 0.8037], ["O", 0.4479, 0.8263, 0.7009], ["O", 0.9903, 0.0684, 0.8529], ["O", 0.483, 0.344, 0.6931], ["Hf", 0.797, 0.2987, 0.667], ["O", 0.519, 0.1842, 0.7454], ["O", 0.7077, 0.8468, 0.6418], ["O", 0.6642, 0.1982, 0.9166], ["O", 0.4132, 0.3305, 0.9217], ["O", 0.6223, 0.8531, 0.8443], ["Pr", 0.6834, 0.0045, 0.9271], ["O", 0.1752, 0.8615, 0.6452], ["Hf", 0.3227, 0.83, 0.6668], ["Pr", 0.2372, 0.9009, 0.7976], ["Hf", 0.8435, 0.6178, 0.8315], ["Hf", 0.2982, 0.2759, 0.7868], ["O", 0.7094, 0.5388, 0.9111], ["O", 0.3264, 0.6512, 0.9572], ["O", 0.2696, 0.9863, 0.8444], ["O", 0.0181, 0.9962, 0.6433], ["Hf", 0.6604, 0.8155, 0.7266], ["Pr", 0.9262, 0.9409, 0.8088], ["O", 0.3207, 0.9873, 0.6929], ["O", 0.6851, 0.837, 0.9604], ["O", 0.4808, 0.9864, 0.9577], ["O", 0.8317, 0.1558, 0.6434], ["Hf", 0.1058, 0.565, 0.8715], ["O", 0.9727, 0.5103, 0.9593], ["O", 0.7996, 0.9643, 0.7006], ["O", 0.9881, 0.7681, 0.7975], ["O", 0.4707, 0.282, 0.7996], ["O", 0.803, 0.4922, 0.7969], ["O", 0.3188, 0.4439, 0.8037], ["O", 0.8162, 0.4528, 0.695], ["O", 0.4907, 0.5883, 0.9088], ["Hf", 0.9169, 0.9177, 0.8854], ["O", 0.6891, 0.1839, 0.7947], ["O", 0.2936, 0.6568, 0.6431], ["O", 0.1631, 0.3564, 0.9125], ["O", 0.1307, 0.0695, 0.8999], ["O", 0.5123, 0.2409, 0.8843], ["Hf", 0.5056, 0.7269, 0.8753], ["O", 0.0251, 0.6312, 0.8439], ["Hf", 0.7247, 0.3018, 0.8793], ["Hf", 0.9769, 0.4938, 0.7244], ["Hf", 0.3097, 0.6784, 0.7313], ["O", 0.172, 0.3511, 0.6418], ["O", 0.6176, 0.3164, 0.9633], ["Hf", 0.0239, 0.2023, 0.9411], ["O", 0.053, 0.3744, 0.8579], ["O", 0.1258, 0.1442, 0.6942], ["O", 0.9707, 0.81, 0.9159], ["O", 0.5273, 0.577, 0.8543], ["O", 0.1432, 0.4933, 0.7432], ["O", 0.8131, 0.3307, 0.7469], ["O", 0.6991, 0.4523, 0.8567], ["Hf", 0.3072, 0.1051, 0.8755], ["Hf", 0.8535, 0.0012, 0.6616], ["O", 0.6357, 0.1751, 0.6955], ["Hf", 0.5337, 0.4454, 0.8815], ["Hf", 0.1353, 0.2876, 0.7221], ["O", 0.6654, 0.4732, 0.7492], ["O", 0.4728, 0.9565, 0.6421]]}, "definitions": "The barrier for holes is the channel's valence edge less the insulator's, and that for electrons is the insulator's conduction edge less the channel's. By our own rule, the glass's valence edge passes over one filled level for every 20 anions, which in oxides usually puts it 0.2 to 0.7 eV under the highest, and with nitrogen can put it further. Its conduction edge passes over up to as many empty levels that are spread over fewer than ten atoms.", "run_times": ["r²SCAN and HSE06 on the channel's crystal in our DFT code (4 atoms): 11 s on 16 vCPUs (Intel Xeon).", "melt, quench and vibrations of the glass with PET-MAD, 6 runs (106 atoms): 1,609 to 2,094 s each on 4 vCPUs (AMD EPYC).", "r²SCAN relaxation of the glass in our DFT code, 6 runs (106 atoms): 144 to 896 s each on 16 vCPUs (AMD EPYC, Intel Xeon).", "levels of the glass in our DFT code, once with HSE06 and twice with dielectric-dependent PBE0, 6 runs (106 atoms): 739 to 2,829 s each on 16 vCPUs (Intel Xeon).", "melt and quench of the insulator on the channel with PET-MAD, 10 runs (283 atoms): 890 to 1,595 s each on 16 vCPUs (AMD EPYC, Intel Xeon).", "r²SCAN relaxation of the stack in our DFT code, 10 runs (373 atoms): 545 to 998 s each on 16 vCPUs (Intel Xeon)."]}